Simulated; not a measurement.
{"formula": "YMg14Al", "space_group": "Amm2", "property": "orbital make-up of the electronic states", "method": {"name": "r²SCAN, with Löwdin's projections of the states", "program": "our DFT code", "known_error": "In our tests on 61 crystals, our DFT code and VASP agreed within 0.05 eV on a centre and 1 point on a share nine times in ten, but another choice of orbitals often changes a share by 10 to 60% of itself, and typically moves a centre by 0.1 eV, or by 0.3 for an early metal's d and 0.7 for a metal's p."}, "notes": ["Our DFT code projects the states on free atoms' orbitals, made orthogonal by Löwdin's method, and our own script averages over energy, so counts and shares are approximate.", "A shell's centre is the mean energy of the middle 80% of its filled states, over all its element's atoms, and its marks are the means around their 10% and 90% points. Its count includes its share of the bonds, so a formally empty shell has one too.", "Energies are from the Fermi level, and states are counted down to −17 eV. A shell may have gaps between its marks, so its centre is a mean and needn't be a level. Weight in a distant band can pull a mark far out, and the centre too.", "Densities of states are of both spins, and are converged to about 5%, except beside narrow peaks and in dips. Those at the Fermi level are averaged over about 0.1 eV, so beside a steep edge they take in its tail.", "The d shell of Y is wide enough to take in part of the neighbours' states, so its weight in the filled states and at the Fermi level can be too high."], "caution": "Some of these results are doubtful; see the notes after them.", "values": {"filled_shells": {"Y 4d": {"electrons_per_atom": 3.0, "centre_eV": -1.34, "lower_mark_eV": -3.7, "upper_mark_eV": -0.2}, "Al 3p": {"electrons_per_atom": 3.3, "centre_eV": -2.3, "lower_mark_eV": -4.7, "upper_mark_eV": -0.7}}, "states_at_the_fermi_level_per_eV_per_atom": 0.4, "mean_states_per_eV_per_atom_in_ranges_from_the_fermi_level": {"−1.5 to 0 eV": 0.44, "−0.3 to 0 eV": 0.42, "0 to 0.3 eV": 0.43, "0 to 1.5 eV": 0.46}, "shares_at_the_fermi_level_percent": {"Y 4d": 17, "Al 3p": 5, "the rest": 77}, "states_at_the_fermi_level_per_eV_per_atom_of_its_element": {"Y 4d": 1.11, "Al 3p": 0.34}}, "structure": {"cell": {"a": 10.246, "b": 6.298, "c": 11.316}, "sites": [["Y", "2a", 0, 0, 0], ["Mg", "2b", 0.5, 0, 0.0074], ["Mg", "2b", 0.5, 0, 0.5054], ["Mg", "4c", 0.2354, 0, 0.3488], ["Mg", "4c", 0.2573, 0, 0.8418], ["Mg", "4d", 0, 0.2439, 0.7498], ["Mg", "4e", 0.5, 0.2452, 0.2577], ["Mg", "8f", 0.2521, 0.2498, 0.5943], ["Al", "2a", 0, 0, 0.5158]], "relaxed_in": "r²SCAN", "starting_structure": "a calculated one from the Alexandria database"}, "ground_state": {"method": "r²SCAN", "program": "our DFT code", "energy_above_hull_meV_per_atom": 51, "magnetic_order": "none"}, "notes_on_the_results": {"notes": ["Within 1.5 eV of the Fermi level the density of states, per eV and atom and averaged over about 0.1 eV, is highest (0.53) at the upper end of that range. Within 1.5 eV of the Fermi level it is lowest (0.39) at −0.05 eV.", "The rest of the states lies in shells that aren't named, such as most elements' outer s, or in no orbital, as between the atoms. At the Fermi level it is so large that the named shells are a poor description. Most metals' empty p shells aren't projected on, so their neighbours' counts and shares take in part of that weight.", "The remaining notes are on the crystal's structure and ground state.", "Learned potentials relaxed some other structures of this formula and put them higher, and DFT didn't calculate them, so one may still be lower."]}, "run_times": {"this_property": ["Our DFT code, r²SCAN single point with density of states (16 atoms, 196 k-points, 1,008-point k-mesh for the density of states): 79 s on 16 vCPUs (AMD EPYC)."]}}